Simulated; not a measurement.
{"material": "amorphous SiO₂/largely crystalline HfO₂ with an oxide layer of 50% Mo and 50% Ta", "family": "dipole layers between amorphous silica and largely crystalline hafnia", "design": {"dopant": "Mo", "codopant": "Ta", "share": 50}, "added_cations_1e14_per_cm2": {"Mo": 3.63, "Ta": 3.63}, "method": "Learned potentials made this structure. NEP89 quenched the two films, and PET-MAD relaxed them, and then, with every mass set to 25 u, melted the middle of the stack at 5000 K, held it at 3200 K for 4.5 ps, cooled it to 1400 K in 9 ps and then to 100 K, and relaxed it. r²SCAN at 500 eV (PAW, Γ point, dipole correction) then relaxed it for up to 12 steps, towards 0.12 eV/Å. Atoms tagged 0 stayed where the potentials put them, and those tagged 2 moved as one body. The undoped stacks' and crystalline oxides' values were calculated beforehand in the DFT code, with the same PAW files. A threshold shift is the vacuum step of a blank, which is the same stack with a layer of HfO₂, less this stack's.", "check_against_measurements": "This method missed its check: for six elements, differences between mean shifts were 0.32 V off, where 0.25 was allowed and predicting no change gives 0.44. That supports a large change's direction, and not its size. The other quantities are unchecked. No measured shift was compared for Mo.", "limits": "There is no silicon channel, gate metal or fixed charge, and the layer was put at the interface by hand. The potentials have no explicit long-range electrostatics. PET-MAD's energies favour large dipoles more than r²SCAN's do, so it probably exaggerates differences between layers. The slab's free faces can set its gap. The melt's height is fixed by an assumed volume for each oxide, which the added thickness mostly repeats.", "note": "This is one small glass. Its step scatters from glass to glass by 0.6 to 1.2 V, depending on the layer, so only the mean of many is a prediction. A state's shares are as the DFT code divides it among the atoms, and another division would give other shares.", "zero_of_the_shifts": "The blank only adds HfO₂ to HfO₂, which should shift nothing, yet its vacuum step lies 0.26 ± 0.05 V from that of the stack with no layer, for an unknown cause. So the zero of these shifts is unsure by about that much, and those from the blank were mostly more negative than the measured ones.", "threshold_shift_of_all_cells_V": {"mean": -0.344, "standard_error": 0.074, "cells": 125, "mean_from_the_stack_with_no_layer": -0.078}, "r2SCAN": {"vacuum_step_hafnia_less_silica_eV": -0.905, "slab_gap_eV": 2.53, "highest_filled_state_shares": {"O": 0.95, "Si": 0.0, "Hf": 0.05, "Mo": 0.0, "Ta": 0.0}, "lowest_empty_state_shares": {"O": 0.36, "Si": 0.0, "Hf": 0.03, "Mo": 0.59, "Ta": 0.02}, "threshold_shift_V": -0.385, "largest_force_left_eV_per_angstrom": 0.095, "dopants": {"Mo": {"effective_coordination_number": 4.04, "oxygen_bond_angstrom": 1.791, "share_of_its_oxygens_on_Si": 0.12, "share_of_its_oxygens_on_Hf": 0.41}, "Ta": {"effective_coordination_number": 4.46, "oxygen_bond_angstrom": 1.899, "share_of_its_oxygens_on_Si": 0.29, "share_of_its_oxygens_on_Hf": 0.35}}, "Si_O_Si_bridges": 44, "oxygens_on_one_Si": 8, "O_O_bonds": 0}, "structure_from_the_learned_potentials": {"cell_angstrom": [10.5, 10.5, 30.0], "elements": "O O O Si O Si Si Si Si O O O Si O O Si O O Si O Si O O Si O Si O Si O Si O O O O O Si O O Si O Si O O O O O O Si O O O O O O O Si O Si Si Si Si O Si O O O O O Si O O O O Hf O Hf Hf O O O O O O O O O Hf Hf O O O Hf O Hf O O O O Hf O Hf O O O Hf O Hf Hf O O O O Hf Hf Hf O Hf Hf O Hf O O O Hf Hf Hf O O O Hf O Hf O O O O O O O O Hf O O O O Mo O O O Ta O O O O O O O O O Ta Ta O O Mo O O O Mo O Ta Mo O O O", "tags": "101001111001011111000011000010001111110101010010000100011110101101010100221221221222211121211122222122112111212212211112111122121221112121111222111111111111111111111111111111", "positions_angstrom": [[2.596, 4.99, 10.222], [8.64, 5.703, 7.432], [2.14, 9.787, 9.057], [5.654, 4.928, 6.623], [6.681, 10.021, 8.732], [6.228, 1.06, 9.044], [0.034, 3.378, 13.155], [2.799, 6.261, 11.194], [1.451, 4.712, 9.115], [6.353, 4.644, 8.069], [8.553, 8.902, 7.314], [9.242, 3.71, 12.184], [1.719, 0.686, 8.413], [7.57, 1.763, 9.692], [8.753, 8.102, 12.591], [8.633, 0.765, 10.418], [3.709, 9.116, 12.173], [1.186, 2.799, 12.144], [2.967, 1.622, 5.844], [2.766, 3.223, 5.533], [8.082, 9.222, 8.812], [2.188, 3.916, 7.902], [7.977, 8.102, 9.984], [0.94, 1.51, 11.189], [8.873, 7.211, 5.285], [7.969, 4.474, 8.279], [9.904, 9.843, 5.273], [2.728, 4.519, 6.487], [9.841, 6.014, 11.476], [0.227, 0.651, 5.814], [0.451, 7.987, 6.655], [4.494, 1.259, 5.351], [5.147, 3.106, 12.325], [9.234, 10.254, 9.316], [8.206, 4.591, 9.858], [2.871, 8.382, 9.224], [1.543, 1.662, 9.696], [6.196, 8.383, 11.862], [8.563, 2.838, 5.891], [1.404, 0.092, 11.865], [8.208, 5.837, 5.862], [5.233, 1.145, 10.368], [2.876, 1.287, 7.438], [3.562, 1.243, 12.442], [8.455, 3.114, 7.505], [5.592, 3.574, 5.757], [0.257, 4.848, 13.879], [9.53, 8.482, 6.101], [0.432, 0.506, 7.43], [6.58, 5.996, 5.814], [1.726, 0.815, 5.152], [2.138, 7.545, 10.42], [4.114, 5.325, 6.748], [0.811, 6.047, 8.441], [7.326, 1.817, 5.476], [7.723, 8.707, 11.502], [4.37, 6.622, 11.416], [2.795, 10.336, 12.657], [4.719, 8.196, 11.285], [1.43, 6.865, 7.189], [5.137, 1.49, 11.983], [1.761, 5.754, 6.038], [9.489, 4.565, 10.821], [0.188, 4.027, 9.863], [8.563, 4.352, 5.206], [9.721, 5.606, 18.837], [5.712, 1.647, 7.59], [4.417, 8.586, 9.72], [5.797, 2.002, 6.019], [7.88, 10.318, 11.495], [2.737, 7.598, 7.819], [9.898, 2.016, 5.51], [8.14, 3.064, 23.034], [9.614, 10.062, 24.419], [2.479, 10.063, 14.236], [9.616, 3.063, 24.419], [1.777, 8.312, 23.316], [6.673, 2.967, 19.122], [0.41, 4.811, 24.787], [2.89, 6.562, 23.031], [1.187, 3.9, 18.802], [5.611, 6.564, 22.837], [8.469, 1.314, 24.848], [3.218, 4.813, 24.845], [8.138, 6.566, 23.035], [9.148, 2.8, 19.487], [5.361, 2.845, 20.682], [0.253, 6.385, 20.672], [0.409, 8.313, 24.79], [9.958, 3.6, 16.604], [5.61, 10.063, 22.838], [8.044, 8.548, 19.398], [4.28, 1.18, 20.647], [7.951, 4.6, 19.533], [0.363, 3.062, 22.831], [5.658, 1.312, 24.794], [2.892, 3.063, 23.031], [8.469, 8.315, 24.848], [4.364, 3.062, 24.421], [1.72, 9.827, 19.257], [7.027, 1.314, 23.323], [3.217, 1.314, 24.844], [4.346, 5.096, 14.495], [6.673, 10.064, 19.114], [7.029, 4.814, 23.321], [9.999, 6.292, 16.354], [5.639, 6.756, 20.765], [7.822, 1.289, 18.675], [0.361, 10.062, 22.832], [6.49, 4.78, 21.103], [0.361, 6.563, 22.832], [8.47, 4.815, 24.847], [5.536, 10.225, 20.784], [7.025, 8.314, 23.324], [1.779, 4.811, 23.316], [0.99, 1.375, 21.089], [0.35, 9.982, 20.603], [2.794, 8.218, 19.523], [3.988, 6.317, 19.805], [4.361, 10.062, 24.422], [1.573, 8.182, 21.219], [2.43, 3.491, 14.224], [1.54, 4.809, 21.206], [2.282, 5.537, 14.539], [1.778, 1.313, 23.315], [9.614, 6.563, 24.419], [8.292, 8.042, 17.455], [5.658, 4.812, 24.792], [5.061, 9.456, 15.517], [4.362, 6.561, 24.422], [5.613, 3.062, 22.837], [2.981, 5.015, 18.662], [1.902, 5.106, 16.63], [10.213, 2.175, 14.201], [3.216, 8.313, 24.843], [7.124, 6.633, 19.439], [0.409, 1.314, 24.787], [6.856, 1.317, 21.196], [4.38, 8.562, 20.713], [9.193, 1.229, 17.07], [0.282, 3.217, 20.635], [2.889, 10.063, 23.032], [8.138, 10.064, 23.035], [5.657, 8.313, 24.797], [3.978, 3.654, 19.546], [1.168, 9.084, 15.125], [0.609, 7.491, 14.221], [1.436, 8.916, 16.769], [9.384, 4.833, 21.071], [9.682, 6.594, 13.291], [2.194, 6.04, 12.642], [4.243, 5.998, 17.197], [7.884, 0.139, 14.754], [10.341, 10.141, 15.023], [4.102, 8.506, 17.815], [9.656, 8.094, 20.48], [9.839, 1.495, 11.108], [6.884, 8.423, 21.212], [8.304, 6.175, 14.428], [7.997, 6.53, 16.406], [4.241, 3.335, 14.011], [6.212, 7.15, 15.877], [6.626, 0.966, 16.932], [4.504, 7.557, 16.377], [3.104, 7.416, 15.213], [1.589, 6.615, 19.038], [7.718, 2.763, 15.159], [0.183, 4.908, 17.374], [9.164, 10.405, 19.535], [5.967, 0.511, 15.249], [8.868, 1.538, 15.348], [4.765, 2.076, 15.264], [5.925, 0.745, 13.167], [7.641, 5.065, 17.401]]}, "structure_after_r2SCAN": {"cell_angstrom": [10.5, 10.5, 30.0], "elements": "O O O Si O Si Si Si Si O O O Si O O Si O O Si O Si O O Si O Si O Si O Si O O O O O Si O O Si O Si O O O O O O Si O O O O O O O Si O Si Si Si Si O Si O O O O O Si O O O O Hf O Hf Hf O O O O O O O O O Hf Hf O O O Hf O Hf O O O O Hf O Hf O O O Hf O Hf Hf O O O O Hf Hf Hf O Hf Hf O Hf O O O Hf Hf Hf O O O Hf O Hf O O O O O O O O Hf O O O O Mo O O O Ta O O O O O O O O O Ta Ta O O Mo O O O Mo O Ta Mo O O O", "tags": "101001111001011111000011000010001111110101010010000100011110101101010100221221221222211121211122222122112111212212211112111122121221112121111222111111111111111111111111111111", "positions_angstrom": [[2.614, 5.016, 10.196], [8.64, 5.703, 7.432], [2.164, 9.797, 9.046], [5.654, 4.928, 6.623], [6.681, 10.021, 8.732], [6.218, 1.056, 9.032], [0.06, 3.396, 13.158], [2.771, 6.288, 11.175], [1.456, 4.716, 9.111], [6.353, 4.644, 8.069], [8.553, 8.902, 7.314], [9.264, 3.708, 12.179], [1.719, 0.686, 8.413], [7.545, 1.764, 9.7], [8.782, 8.135, 12.564], [8.619, 0.771, 10.419], [3.72, 9.163, 12.178], [1.193, 2.808, 12.124], [2.967, 1.622, 5.844], [2.766, 3.223, 5.533], [8.082, 9.222, 8.812], [2.188, 3.916, 7.902], [7.975, 8.102, 9.978], [0.925, 1.517, 11.18], [8.873, 7.211, 5.285], [7.969, 4.474, 8.279], [9.904, 9.843, 5.273], [2.728, 4.519, 6.487], [9.805, 6.028, 11.444], [0.227, 0.651, 5.814], [0.451, 7.987, 6.655], [4.494, 1.259, 5.351], [5.051, 3.199, 12.172], [9.223, 10.267, 9.312], [8.205, 4.565, 9.856], [2.882, 8.39, 9.217], [1.527, 1.665, 9.687], [6.198, 8.378, 11.866], [8.563, 2.838, 5.891], [1.405, 0.102, 11.845], [8.208, 5.837, 5.862], [5.18, 1.155, 10.313], [2.876, 1.287, 7.438], [3.553, 1.282, 12.447], [8.455, 3.114, 7.505], [5.592, 3.574, 5.757], [0.233, 4.88, 13.867], [9.53, 8.482, 6.101], [0.432, 0.506, 7.43], [6.58, 5.996, 5.814], [1.726, 0.815, 5.152], [2.127, 7.575, 10.404], [4.114, 5.325, 6.748], [0.811, 6.047, 8.441], [7.326, 1.817, 5.476], [7.724, 8.708, 11.496], [4.33, 6.649, 11.46], [2.786, 10.37, 12.66], [4.714, 8.212, 11.304], [1.43, 6.865, 7.189], [5.096, 1.581, 11.898], [1.761, 5.754, 6.038], [9.491, 4.564, 10.816], [0.197, 4.033, 9.863], [8.563, 4.352, 5.206], [9.576, 5.851, 18.682], [5.712, 1.647, 7.59], [4.422, 8.579, 9.729], [5.797, 2.002, 6.019], [7.864, 10.317, 11.478], [2.737, 7.598, 7.819], [9.898, 2.016, 5.51], [7.964, 3.296, 22.863], [9.438, 10.294, 24.248], [2.424, 10.125, 14.227], [9.44, 3.295, 24.248], [1.601, 8.544, 23.145], [6.543, 3.193, 18.967], [0.234, 5.043, 24.616], [2.714, 6.794, 22.86], [1.048, 4.106, 18.644], [5.435, 6.796, 22.666], [8.293, 1.546, 24.676], [3.042, 5.045, 24.674], [7.962, 6.798, 22.864], [9.014, 3.03, 19.348], [5.222, 3.068, 20.518], [0.118, 6.624, 20.504], [0.233, 8.545, 24.619], [9.813, 3.83, 16.489], [5.434, 10.295, 22.667], [7.892, 8.765, 19.247], [4.136, 1.414, 20.469], [7.794, 4.827, 19.388], [0.188, 3.294, 22.66], [5.482, 1.544, 24.623], [2.716, 3.295, 22.86], [8.294, 8.547, 24.677], [4.188, 3.294, 24.25], [1.568, 10.077, 19.076], [6.851, 1.546, 23.152], [3.041, 1.546, 24.673], [4.302, 5.163, 14.38], [6.533, 10.279, 18.955], [6.853, 5.046, 23.15], [9.912, 6.513, 16.189], [5.467, 6.989, 20.596], [7.713, 1.51, 18.582], [0.185, 10.294, 22.661], [6.334, 5.01, 20.945], [0.186, 6.795, 22.661], [8.294, 5.047, 24.676], [5.367, 10.442, 20.61], [6.849, 8.546, 23.153], [1.603, 5.043, 23.145], [0.846, 1.599, 20.932], [0.22, 10.202, 20.443], [2.632, 8.45, 19.285], [3.822, 6.551, 19.632], [4.185, 10.294, 24.251], [1.435, 8.411, 21.026], [2.379, 3.553, 14.191], [1.4, 5.041, 21.029], [2.275, 5.61, 14.485], [1.602, 1.545, 23.144], [9.438, 6.795, 24.248], [8.159, 8.227, 17.307], [5.483, 5.044, 24.62], [5.061, 9.608, 15.391], [4.186, 6.793, 24.25], [5.437, 3.294, 22.666], [2.855, 5.228, 18.509], [1.789, 5.312, 16.509], [10.238, 2.196, 14.203], [3.04, 8.545, 24.672], [6.954, 6.853, 19.283], [0.233, 1.546, 24.616], [6.712, 1.539, 21.011], [4.21, 8.796, 20.497], [9.163, 1.432, 17.033], [0.148, 3.439, 20.478], [2.713, 10.295, 22.861], [7.962, 10.296, 22.864], [5.481, 8.545, 24.626], [3.869, 3.874, 19.358], [1.152, 9.099, 15.125], [0.604, 7.582, 14.121], [1.482, 8.802, 16.752], [9.245, 5.068, 20.899], [9.672, 6.598, 13.265], [2.079, 6.058, 12.576], [4.169, 6.14, 17.051], [7.899, 0.21, 14.671], [10.329, 10.16, 15.149], [4.067, 8.662, 17.664], [9.505, 8.314, 20.322], [9.826, 1.498, 11.108], [6.716, 8.648, 21.042], [8.217, 6.206, 14.305], [7.914, 6.702, 16.261], [4.184, 3.397, 13.891], [6.137, 7.274, 15.671], [6.648, 1.147, 16.778], [4.46, 7.695, 16.234], [3.098, 7.538, 15.031], [1.436, 6.827, 18.86], [7.688, 2.861, 14.984], [0.053, 5.123, 17.263], [9.016, 10.62, 19.43], [5.976, 0.646, 15.112], [8.822, 1.637, 15.303], [4.746, 2.186, 15.164], [5.961, 0.894, 13.064], [7.507, 5.266, 17.267]]}, "run_times": ["melt and quench of 2 cells with the learned potential PET-MAD, 64 runs (174 atoms): 3,138 to 5,772 s each on 4 vCPUs (AMD EPYC, Intel Xeon).", "r²SCAN relaxation, 128 runs (174 atoms): 139 to 947 s each on 16 vCPUs (AMD EPYC, Intel Xeon).", "HSE06 single point, 4 runs (174 atoms): 534 to 1,585 s each on 16 vCPUs (AMD EPYC, Intel Xeon)."]}